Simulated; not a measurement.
{"formula": "FePt", "space_group": "C2/m", "property": "magnetocrystalline anisotropy and orbital moments", "method": {"name": "r²SCAN with spin–orbit coupling, in the projected form, by second variation, summed by tetrahedra", "program": "dft", "known_error": "On 20 ferromagnetic metals in our tests, given their measured structures and orders, it had the measured easy direction for 16 and the anisotropy constant within a factor of two for 10, but another order can reverse its sign. r²SCAN has no unique form for spins that can tilt. On 60 random magnets with small cells, in the DFT code but with smearing, older PAW data and coarser k-meshes, the spin–orbit part in its multicollinear form, which we trust less, differed from the projected form's by a median of 21%, and had the other sign for 6. In the projected form, second variation came within 10% of self-consistent runs for 56 of the 58 of those that had both."}, "notes": ["The anisotropy field is 2K/M, the magnetic hardness is √(K/μ₀M²), and the bound on the energy product is for a coercivity as large as that field.", "With so heavy an element, second variation can be a third off a self-consistent result.", "The anisotropy is for 0 K, and includes the dipolar energy. We haven't tested the orbital moments against measurements.", "The remaining notes are on the crystal's structure and ground state.", "r²SCAN puts the magnetic metals Cr, Fe and Co too low in energy beside many of their compounds, so one that has been made can seem unstable, most of all where that element is among its competing phases.", "r²SCAN can give a metal moments that are too large, or that the real one lacks, and can choose the wrong order."], "caution": "The crystal's structure or ground state is in some doubt; see the notes after the results.", "structure": {"cell": {"a": 8.945, "b": 2.727, "c": 4.655, "beta": 99.57}, "sites": [["Fe", "4i", 0.123, 0, 0.3547], ["Pt", "4i", 0.3759, 0, 0.1531]], "relaxed_in": "r²SCAN", "starting_structure": "a calculated one from the Alexandria database"}, "values": {"anisotropy_constant_MJ_per_m3": 4.58, "anisotropy_energy_meV_per_magnetic_atom": 0.8, "easy_axis": "[−0.46 0 1]", "hard_axis": "[0.57 0 1]", "direction_is_clear_of_the_k_point_error": true, "anisotropy_field_T": 7.9, "magnetic_hardness_parameter": 1.64, "bound_on_the_energy_product_kJ_per_m3": 425, "spin_magnetisation_T": 1.46, "orbital_moments_μB": {"spins along [−0.46 0 1]": {"Fe": 0.078, "Pt": 0.074}, "spins along b": {"Fe": 0.059, "Pt": 0.092}}}, "measured": ["Measured on FePt (L1_0, P4/mmm): magnetic anisotropy constant 7 MJ/m³ (uniaxial).", "Measured on FePt (face-centered tetragonal, P4/mmm): magnetic anisotropy constant 7 MJ/m³.", "Measured on FePt (P4/mmm): magnetic anisotropy constant 6.6 MJ/m³ (298 K).", "Measured on FePt (L1_0, P4/mmm): saturation magnetisation 1.433 T (298 K).", "Measured on FePt (L1_0, P4/mmm): saturation magnetisation 1.445 T (298 K)."], "ground_state": {"method": "r²SCAN", "program": "dft", "energy_above_hull_meV_per_atom": 63, "magnetic_order": "ferromagnetic"}, "notes_on_the_results": {"notes": ["Spin–orbit coupling is added to the collinear state by second variation. In r²SCAN the spin moments within atomic spheres are Fe 3.25, Pt 0.39 μB. The magnetic atoms are taken to be those of Fe.", "The easiest direction is [−0.46 0 1]. Spins along b cost 0.80 meV per magnetic atom more, and along [0.57 0 1], the hardest, 0.83. The barrier between the first two is K = 4.58 MJ/m³, to within about 0.21 from the k-points and how they are summed.", "In meV per magnetic atom, the energy along b less that along [−0.46 0 1] is made of +0.88 from spin–orbit coupling in second variation with smearing, −0.05 from removing the smearing and −0.03 from the dipolar fields between the atoms (without a sample's shape). Half the change in each element's spin–orbit energy is Fe −0.04, Pt +0.86. That splits what two elements cause together equally between them, and would add up to the first part if second order were exact.", "Orbital moments are means over a site's atoms, projected on orthogonalised (Löwdin) atomic orbitals, in second variation, and positive where parallel to the atom's spin.", "The dipolar part is summed over the spin density of the run without spin–orbit coupling. It leaves out each atom's field on itself, taking an atom to be all the points that lie nearest to it.", "In its projected form, r²SCAN sees the spin density only along the direction that is being tested, so a tilt of the spins away from that direction has no exchange field.", "The finest k-mesh has 20,736 points. The directions' energies are summed on it by tetrahedra, which have no smearing but converge more slowly with the k-mesh. The density, the spin and orbital moments and the elements' shares have a Gaussian smearing of 0.1 eV. The PAW data and the cutoff, of 627 eV, are the defaults of the DFT code.", "The remaining notes are on the crystal's structure and ground state.", "The crystal lies 63 meV per atom above another structure of this formula, a measured one (COD 1540807) in space group P4/mmm."]}, "run_times": {"this_property": ["r²SCAN single point (4 atoms, 768 k-points, spin-polarised): 37 s on 4 vCPUs (Intel Xeon).", "NumPy and SciPy, dipolar sum over the spin density: 2 s on 4 vCPUs (Intel Xeon).", "r²SCAN single point with force-theorem magnetic anisotropy, continued from the converged state, 2 runs (4 atoms, 768 k-points, spin-polarised): 5.2 min (6,144-point k-mesh for the non-self-consistent bands) and 18 min (20,736-point k-mesh for the non-self-consistent bands) on 4 vCPUs (Intel Xeon).", "Together these used 97 vCPU-minutes."]}}